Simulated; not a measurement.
{"formula": "Ag2HgGeTe3S", "space_group": "Cm", "property": "refractive index and optical absorption", "method": {"name": "r²SCAN+rVV10 by independent particles, moved to HSE06's gap, without excitons, local fields, phonons or spin–orbit coupling", "program": "dft", "known_error": "In our tests on 54 crystals with direct gaps over 1.2 eV, it missed the refractive index measured below the gap by 3% on average, while Abbe numbers were about a quarter too high, and absorption near the edge was often only half the measured."}, "notes": ["The onsets share the error of HSE06's gap. In our tests on 80 compounds of Cu or Ag, HSE06 missed the measured gap by 0.35 eV on average, and was usually too narrow.", "The remaining notes are on the crystal's structure and ground state.", "The ground state's two gaps alone don't show whether spin–orbit coupling has inverted the bands.", "r²SCAN+rVV10 puts Cu's and Ag's filled d levels too high, so such a compound's gap is typically 0.6 to 1.1 eV too narrow, and can close."], "caution": "Some of these results are doubtful; see the notes after them.", "values": {"refractive_index_at_long_wavelengths": 3.31, "electronic_permittivity": 10.9, "refractive_index_at_589_nm": 3.51, "refractive_index_at_589_nm_by_polarisation": {"at 3° from a": 3.12, "nearly perpendicular to the ab plane": 3.71, "along b": 3.67}, "birefringence_at_long_wavelengths": 0.477, "birefringence_at_589_nm": 0.596, "abbe_number": null, "onset_of_direct_absorption_at_1_per_μm_eV": 0.8, "onset_above_band_gap_eV": 0.05, "onset_of_direct_absorption_at_10_per_μm_eV": 1.67, "direct_absorption_at_589_nm_per_μm": 20, "efficiency_of_an_ideal_solar_cell_0.5_μm_thick_by_direct_absorption_percent": 23.8}, "structure": {"cell": {"a": 8.753, "b": 8.765, "c": 7.413, "beta": 125.43}, "sites": [["Ag", "4b", 0, 0.217, 0], ["Hg", "2a", 0.4256, 0, 0.5103], ["Ge", "2a", 0.9636, 0, 0.5453], ["Te", "2a", 0.3332, 0, 0.8138], ["Te", "4b", 0.3771, 0.2689, 0.2792], ["S", "2a", 0.8436, 0, 0.7389]], "relaxed_in": "r²SCAN+rVV10", "starting_structure": "a calculated one from the Open Quantum Materials Database"}, "ground_state": {"method": "r²SCAN+rVV10", "program": "dft", "energy_above_hull_meV_per_atom": 37, "magnetic_order": "none"}, "notes_on_the_results": {"notes": ["Every transition is moved up by 0.41 eV, which makes the least direct gap 0.75 eV, as in HSE06. That is also its band gap.", "The transition across r²SCAN+rVV10's least direct gap, at Γ, is allowed: its Kane energy 2|p|²/m is 1.78 eV, as a mean over polarisations. Another strong transition lies only 0.09 eV higher, and isn't counted.", "Some polarisation reaches 1 per μm at 0.76 eV, and at 1.26 eV all of them do, a spread of 0.50 eV. The first polarisation lies along b and the last at 25° from c, 90° apart.", "Up to 8 eV, the mean ε₂, smoothed, has peaks of 8.2 at 2.4 eV and 11 at 4.0 eV.", "Light of 589 nm lies above the direct gap, so the index there is the real part of a complex one, which we haven't tested and which can change fast with the wavelength. The mean index doesn't rise from 656 nm to 486, where it is 3.59 and 3.10, so it has no Abbe number.", "Sunlight (AM1.5G) offers 57.5 mA/cm² above the band gap of 0.75 eV, of which a film 500 nm thick on a mirror, with no reflection at its front, absorbs 54.8. With only the radiative loss of a perfect absorber with that gap, a film's efficiency would be 23.8%. That is as uncertain as the absorption near the edge.", "The shift exceeds the gap that it corrects, so the strength of the absorption near the edge is uncertain. If p, d or f levels of Hg and Te form a band edge, spin–orbit coupling mixes them, which can shrink the spread between polarisations.", "Spin–orbit coupling, which is left out, narrows the least direct gap by 0.15 eV, and may move the onsets by as much."]}, "run_times": {"this_property": ["HSE06 single point with band energies (8 atoms, 75 k-points, bands at 3 k-points): 40 s on 16 vCPUs (AMD EPYC).", "HSE06 single point (8 atoms, 75 k-points): 1.7 min on 16 vCPUs (AMD EPYC).", "r²SCAN+rVV10 single point with independent-particle optics, 2 runs (8 atoms, 128 k-points): 38 s (1 k-point for the optics, 11 empty bands) and 12 min (42 empty bands) on 4 vCPUs (AMD EPYC).", "Together these used 89 vCPU-minutes."]}}